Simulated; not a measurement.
{"formula": "TiAlSb", "space_group": "I4/mmm", "property": "plasma frequency and Fermi velocity", "method": {"name": "r²SCAN", "program": "The DFT code and BoltzTraP2 26.3.1", "known_error": "In our tests on 28 metals, its plasma frequencies missed the measured ones by 13% in the median and were mostly too high, most of all in the magnets Fe and FeSn, at 1.7 and 2.6 times the measured."}, "notes": ["BoltzTraP2 interpolated the bands from 525 irreducible k-points. The sums over the Fermi surface are at 300 K, without spin–orbit coupling. The plasma frequency is Drude's, unscreened. All electrons are taken to have one mean free path λ, which isn't calculated. Correlations that make electrons heavier are left out."], "structure": {"cell": {"a": 4.23, "c": 13.066}, "sites": [["Ti", "4c", 0, 0.5, 0], ["Al", "4e", 0, 0, 0.1394], ["Sb", "4e", 0, 0, 0.3487]], "relaxed_in": "r²SCAN", "starting_structure": "a calculated one from the Alexandria database"}, "values": {"plasma_frequency_eV": 3.79, "rms_fermi_velocity_1e5_m_per_s": 5.64, "resistivity_times_mean_free_path_1e-16_ohm_m2": 20.4, "lowest_plasma_frequency_eV": 2.05, "highest_plasma_frequency_eV": 4.41, "resistivity_times_mean_free_path_along_best_axis_1e-16_ohm_m2": 15.1, "resistivity_times_mean_free_path_along_worst_axis_1e-16_ohm_m2": 67.7}, "ground_state": {"method": "r²SCAN", "program": "dft", "energy_above_hull_meV_per_atom": 98, "magnetic_order": "none"}, "notes_on_the_results": {"notes": ["The plasma frequency is 4.41 eV in the ab plane and 2.05 along c, with a root mean square of 3.79. On their own k-mesh, these sums have 0.34 states per eV and atom at the Fermi level.", "The resistivity times λ is 15.1 × 10⁻¹⁶ Ω m² in the ab plane and 67.7 along c, with a harmonic mean of 20.4."]}, "run_times": {"this_property": ["r²SCAN single point with band energies, 2 runs (6 atoms, 400 k-points): 12 s (bands at 87 k-points) and 15 s (bands at 161 k-points) on 4 vCPUs (AMD EPYC).", "r²SCAN single point with band energies, 3 runs (6 atoms, 400 k-points): from 5 s to 7 s (both of those: bands at 320 k-points) on 16 vCPUs (AMD EPYC), summing to 19 s.", "BoltzTraP2, band interpolation and Boltzmann transport, 3 runs (6 atoms, 3 bands): from 5 s (87 irreducible k-points) to 6 s (161 irreducible k-points) on 4 vCPUs (AMD EPYC), summing to 16 s.", "Together these used 7.9 vCPU-minutes."]}}